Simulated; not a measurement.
{"series": "A molecule breaks one of a surface atom's bonds (the etchant: ClF₃; the proton's relay: none; the surface: β-Si₃N₄(0001) with 6.0 NH₂ and 6.0 NH per nm²; the site: 1; the atom's end groups at first: F; the kind of bond: one to the solid; the earlier steps' gas: HF)", "what_changes": "the number of earlier steps on that atom", "about": "These values are gathered from the members' own records, and the series may have further members that aren't given here. A pair of members is compared in the methods that have both. The methods disagree on it if two put it in opposite orders, each by more than any stated margin, and it's otherwise too close to tell if one is within that margin. Signs are counted likewise. A percentage is null where the mean size is within the margin. Agreement between methods doesn't show that they're right.", "quantities": [{"quantity": "the reaction energy, in eV", "methods_and_checks": ["Plane-wave PAW DFT on slabs in the DFT code, with no zero-point terms. A learned potential proposed the structures, r²SCAN+rVV10 converged them, and any other method is a single point on those. Where 17 saddles from the same search were set against experiments, mostly for small molecules on silicon and metals, r²SCAN+rVV10's energy from the gas was off by 0.38 eV on average (70% of their mean size), and too low in 16. Against seven measured activation energies of eliminations from silanes, halodisilanes and germanes in the gas, r²SCAN+rVV10 with zero-point terms was off by 0.18 eV on average (8%), and missed our mark on the changes between like reactions (0.28 eV off, or about 100% of their mean size). On those molecules ωB97M-V (7%) and CCSD(T) (5%) met our marks. The highest step of one atom's removal didn't predict the measured activation energies of eight whole etches of Si and SiO₂, and missed our mark. Three of those, all by halogens or their atoms, had a stage for which no path to a stable product was found, and the other five were off by 0.8 eV on average (about 80%). RPBE has no dispersion term, so can put a state that dispersion binds, as it does a large adsorbed molecule, far too high. The methods' agreement is therefore also counted without it."], "members": [{"member": "0, (*N)₂(*NH)SiF, bond to *NH (a back bond)", "note": "Its own record lists a doubt. A search for the etchant's first reaction there has a record of its own. It's to the lowest product found. The first search's product gives +1.40 eV in r²SCAN+rVV10. The lowest product also has Si85–N100 formed, which its energy includes. In the lowest product one of the etchant's atoms bridges two others.", "r²SCAN+rVV10": 1.34, "HSE06-D3(BJ)": 1.55, "rev-vdW-DF2": 1.54, "RPBE": 3.37, "ωB97M-V": 1.41}, {"member": "2, (*N)SiF₃, bond to *N (a back bond)", "note": "Its own record lists a doubt.", "r²SCAN+rVV10": -2.54, "HSE06-D3(BJ)": -2.26, "rev-vdW-DF2": -2.55, "RPBE": -2.4, "ωB97M-V": -2.27}], "agreement": {"margin": 0.03, "all methods but RPBE": {"on_each_member's_sign": {"agree": 2, "disagree": 0}, "on_each_pair's_order": {"agree": 1, "disagree": 0}}, "all methods": {"on_each_member's_sign": {"agree": 2, "disagree": 0}, "on_each_pair's_order": {"agree": 1, "disagree": 0}}, "HSE06-D3(BJ) against r²SCAN+rVV10": {"on_each_member's_sign": {"agree": 2, "disagree": 0}, "on_each_pair's_order": {"agree": 1, "disagree": 0}, "mean_difference": 0.245, "mean_absolute_difference_as_percent_of_the_mean_size": 12.6, "mean_absolute_difference_in_changes_between_members_as_percent_of_their_mean_size": 1.8}, "rev-vdW-DF2 against r²SCAN+rVV10": {"on_each_member's_sign": {"agree": 2, "disagree": 0}, "on_each_pair's_order": {"agree": 1, "disagree": 0}, "mean_difference": 0.095, "mean_absolute_difference_as_percent_of_the_mean_size": 5.4, "mean_absolute_difference_in_changes_between_members_as_percent_of_their_mean_size": 5.4}, "ωB97M-V against r²SCAN+rVV10": {"on_each_member's_sign": {"agree": 2, "disagree": 0}, "on_each_pair's_order": {"agree": 1, "disagree": 0}, "mean_difference": 0.17, "mean_absolute_difference_as_percent_of_the_mean_size": 8.8, "mean_absolute_difference_in_changes_between_members_as_percent_of_their_mean_size": 5.2}, "RPBE against r²SCAN+rVV10": {"on_each_member's_sign": {"agree": 2, "disagree": 0}, "on_each_pair's_order": {"agree": 1, "disagree": 0}, "mean_difference": 1.09, "mean_absolute_difference_as_percent_of_the_mean_size": 55.9, "mean_absolute_difference_in_changes_between_members_as_percent_of_their_mean_size": 48.7}}}]}